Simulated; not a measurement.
{"formula": "BaInAsO", "space_group": "Pmc2_1", "property": "Seebeck coefficient against doping and temperature", "of": {"carriers": "holes"}, "method": {"name": "Boltzmann equation at a constant relaxation time, on r²SCAN's bands with spin–orbit coupling and without rVV10", "program": "The DFT code and BoltzTraP2 26.3.1", "known_error": "In our tests on 18 doped crystals with gaps under 1 eV in r²SCAN, it missed 76 measured coefficients by 24 μV/K in the median, and nine in ten by under 100."}, "notes": ["BoltzTraP2 interpolated the bands from 358 k-points that symmetry leaves distinct, and misses further points near the edges by about 1 meV.", "Each mass is that of one parabolic band with as many holes and the same conductivity or Seebeck coefficient. Those are of the holes alone, and count the undoped crystal's own among them.", "While one sign of carrier conducts, the coefficient depends on how the relaxation time changes with energy, and not on its length. The second set of values has scattering in proportion to the density of states, which in doped crystals missed measurements by more, nearly always falling short, and sometimes had the wrong sign.", "The highest power factor is sought among the dopings of 10¹⁷ to 10²¹ per cm³ that give the coefficient the carriers' own sign, and leave the Fermi level within 0.5 eV of the gap.", "Doping only moves the Fermi level in the static crystal's bands, which is crude at 10²¹ per cm³. Phonon drag and polarons are left out, and whether the crystal can be so doped or so heated isn't calculated.", "The remaining notes are on the crystal's structure and ground state.", "The gap of an oxide of Zn, Cd, In or tetravalent Sn in r²SCAN+rVV10 is often half the real one."], "caution": "Some of these results are doubtful; see the notes after them.", "structure": {"cell": {"a": 4.425, "b": 7.638, "c": 6.574}, "sites": [["Ba", "2a", 0, 0.237, 0], ["In", "2b", 0.5, 0.3653, 0.4239], ["As", "2a", 0, 0.1992, 0.5032], ["O", "2b", 0.5, 0.3933, 0.0884]], "relaxed_in": "r²SCAN+rVV10", "starting_structure": "a calculated one from the Open Quantum Materials Database"}, "values": {"net_doping_per_cm3": [1e+18, 1e+19, 1e+20, 1e+21], "seebeck_coefficient_microvolt_per_K": {"300 K": [509, 314, 141, 30], "600 K": [588, 404, 214, 62], "900 K": [68, 427, 258, 89]}, "seebeck_coefficient_with_scattering_by_density_of_states_microvolt_per_K": {"300 K": [443, 250, 95, 13], "600 K": [469, 351, 170, 30], "900 K": [-321, 273, 213, 48]}, "seebeck_coefficient_by_axis_microvolt_per_K": {"a": {"300 K": [508, 313, 140, 15], "600 K": [505, 396, 204, 35], "900 K": [-394, 272, 239, 61]}, "b": {"300 K": [468, 272, 89, 19], "600 K": [464, 342, 150, 32], "900 K": [-399, 220, 192, 44]}, "c": {"300 K": [511, 316, 143, 32], "600 K": [603, 408, 217, 64], "900 K": [492, 452, 262, 92]}}, "conductivity_over_relaxation_time_1e18_per_ohm_m_s": {"300 K": [0.049, 0.49, 4.7, 38], "600 K": [0.046, 0.45, 4.4, 37], "900 K": [0.13, 0.44, 4.1, 35]}, "conductivity_over_relaxation_time_by_axis_1e18_per_ohm_m_s": {"a": {"300 K": [0.015, 0.15, 1.5, 9.4], "600 K": [0.015, 0.14, 1.3, 8.7], "900 K": [0.15, 0.14, 1.2, 8.0]}, "b": {"300 K": [0.0071, 0.069, 0.5, 1.2], "600 K": [0.0045, 0.042, 0.34, 1.2], "900 K": [0.038, 0.035, 0.26, 1.1]}, "c": {"300 K": [0.12, 1.2, 12, 100], "600 K": [0.12, 1.2, 12, 100], "900 K": [0.2, 1.1, 11, 97]}}, "undoped_seebeck_coefficient_microvolt_per_K": {"600 K": -216, "900 K": -154}, "undoped_seebeck_coefficient_with_scattering_by_density_of_states_microvolt_per_K": {"600 K": -533, "900 K": -371}, "undoped_seebeck_coefficient_by_axis_microvolt_per_K": {"a": {"600 K": -591, "900 K": -441}, "b": {"600 K": -575, "900 K": -437}, "c": {"600 K": 481, "900 K": 384}}, "undoped_conductivity_over_relaxation_time_1e18_per_ohm_m_s": {"600 K": 0.0094, "900 K": 0.14}, "undoped_conductivity_over_relaxation_time_by_axis_1e18_per_ohm_m_s": {"a": {"600 K": 0.014, "900 K": 0.22}, "b": {"600 K": 0.004, "900 K": 0.057}, "c": {"600 K": 0.0099, "900 K": 0.15}}, "undoped_carriers_of_each_sign_per_cm3": {"600 K": 6.3e+16, "900 K": 1e+18}, "fermi_level_below_the_valence_band_top_eV": {"300 K": [-0.09, -0.02, 0.06, 0.29], "600 K": [-0.23, -0.11, 0.02, 0.28], "900 K": [-0.36, -0.22, -0.03, 0.27]}, "conductivity_mass_in_electron_masses": {"300 K": [0.57, 0.58, 0.6, 0.74], "600 K": [0.62, 0.62, 0.64, 0.76], "900 K": [0.67, 0.67, 0.68, 0.8]}, "seebeck_mass_in_electron_masses": {"300 K": [1.1, 1.1, 1.2, 1.0], "600 K": [1.2, 1.2, 1.2, 1.0], "900 K": [1.1, 1.1, 1.1, 1.1]}, "highest_power_factor_over_relaxation_time_1e10_W_per_m_K2_s": {"300 K": 9.4, "600 K": 22, "900 K": 35}, "doping_at_that_power_factor_per_cm3": {"300 K": 1e+20, "600 K": 2e+20, "900 K": 4e+20}, "seebeck_coefficient_at_that_power_factor_microvolt_per_K": {"300 K": 129, "600 K": 152, "900 K": 158}, "gap_of_these_bands_eV": 0.65}, "ground_state": {"method": "r²SCAN+rVV10", "program": "dft", "energy_above_hull_meV_per_atom": 83, "magnetic_order": "none"}, "notes_on_the_results": {"notes": ["The undoped crystal's own electrons and holes change the coefficient by 10 μV/K or more up to 10¹⁸ per cm³ at 600 K and up to 10¹⁹ at 900 K, and the second set's often at heavier doping and lower temperature too. Those values hang on the gap, and on giving electrons and holes the same relaxation time. r²SCAN usually makes a gap too narrow. HSE06 gives these bands a gap of 1.08 eV.", "The bands have a gap of 0.65 eV, against a gap of 0.66 eV without spin–orbit coupling.", "Within 0.3 eV of their top, the valence bands have maxima at the zone-boundary point k = (0.5, 0, 0) (one valley). Here k is in the reciprocal axes of the conventional cell. Valleys with a barrier of under 15 meV between them count as one.", "The undoped values hang on the gap, and the coefficient above all on the assumption that electrons and holes have the same relaxation time. At 600 K they hold only for a perfect crystal, since a real one's defects can outnumber so few carriers. At 300 K the gap is too wide for the sums to give them.", "The values without an axis are for grains of all orientations side by side. It can conduct under 5% as well along b as it does at best, so the coefficient there is of little use, and a few carriers of the other sign can set it."]}, "run_times": {"this_property": ["r²SCAN single point, 2 runs (8 atoms): 10 s (54 k-points) and 21 s (168 k-points) on 4 vCPUs (AMD EPYC).", "r²SCAN single point with band energies (8 atoms, 108 k-points, bands at 117 k-points): 15 s on 16 vCPUs (AMD EPYC).", "r²SCAN single point with band energies (8 atoms, 108 k-points, bands at 8 k-points): 18 s on 4 vCPUs (AMD EPYC).", "r²SCAN+SOC single point with band energies, 4 runs (8 atoms, 90 k-points): from 23 s (bands at 40 k-points) to 93 s (bands at 165 k-points) on 16 vCPUs (Intel Xeon), summing to 3.7 min.", "BoltzTraP2, band interpolation and Boltzmann transport (8 atoms, 10 bands, 358 irreducible k-points): 10 s on 4 vCPUs (AMD EPYC).", "BoltzTraP2, band interpolation and search for valleys (8 atoms, 10 bands, 358 irreducible k-points): 8 s on 4 vCPUs (AMD EPYC).", "Together these used 68 vCPU-minutes."]}}